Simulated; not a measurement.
{"material": "P6₃/mmc Ti₂AlC(0001) on P4/mbm Ta₃B₂(100)", "family": "joints between two conductors", "design": {"substrate": "Ta3B2", "film": "Ti2AlC", "fit": 1}, "method": "One abrupt interface between two stoichiometric slabs in vacuum, at 0 K, with the film strained to the substrate. Indices are on the axes of each space group's standard setting. Each crystal was relaxed beforehand in r²SCAN+rVV10 in VASP. The learned potential PET-MAD ranked its faces and endings, and with D3 chose the arrangement, and but for magnetic metals and some other magnets set the film's thinning and inner displacements and each slab's far face, which DFT holds as they are. r²SCAN+rVV10 in our DFT code (PAW, 480 eV, dipole correction) relaxed up to 6 Å on each side of the interface, and the same atoms of each slab alone, for up to three pairs of endings. The values are those of the pair with the highest work of separation less the cost of its two cuts, which is the potential's less what the bare slabs gain in DFT.", "check_against_measurements": {"summary": "The works were compared with published values for 30 pairs. The 6 pairs of solid elements, whose values rest on estimated surface energies, were 0.27 J/m² off (root mean square), but the 24 of a metal on a carbide, nitride or boride, mostly measured as liquid drops and then raised by 28% (the median by which the solid metals' calculated surface energies exceed their liquids' measured surface tensions), were 1.3 J/m² too high on average, and their differences hardly beat predicting none (1.15 against 1.26 J/m²). The work functions of 41 faces, nearly all of elements, were 0.31 eV off, and 0.11 eV too low on average. Works between other compounds, and the distance, are unchecked. About a fifth of the library was added after this comparison: most of its magnets, ordered alloys and semimetals, every crystal of over 24 atoms, and those with Pr, Nd or a noble gas.", "properties": {"work of separation": {"bar": "missed, with an error in a change of 1.18 J/m², against a bar of 0.45 and 1.44 for predicting no change", "least_change_taken_as_resolved": "1.45 J/m²"}, "contact potential": {"bar": "missed, with an error in a change of 0.41 eV, against a bar of 0.30 and 0.82 for predicting no change", "least_change_taken_as_resolved": "0.45 eV"}}}, "warnings": ["Nothing tests how far the two crystals would react in time, or whether this interface could be grown. Other faces, endings or oxygen contents can give very different values."], "substrate": {"formula": "Ta3B2", "space_group": "P4/mbm", "lattice_lengths_A": [6.169, 6.169, 3.28], "face": "(100)", "cells_in_the_ending": 1, "outer_planes_before_relaxing": "B, Ta at 0.4 Å, Ta at 1.3 Å, B at 1.7 Å", "on_the_relaxed_bare_face": "each element's outermost atom lies at a depth of 0.0 Å for B and 0.2 Å for Ta", "bare_work_function_eV": 4.62}, "film": {"formula": "Ti2AlC", "space_group": "P6_3/mmc", "lattice_lengths_A": [3.052, 3.052, 13.682], "face": "(0001)", "cells_in_the_ending": 1, "outer_planes_before_relaxing": "Ti, C at 1.1 Å, Ti at 2.3 Å", "on_the_relaxed_bare_face": "each element's outermost atom lies at a depth of 0.0 Å for Ti, 1.1 Å for C and 4.5 Å for Al", "note": "The lattice lengths are the unstrained crystal's, and the bare levels the strained film's.", "bare_work_function_eV": 4.77}, "fit": "12 cells of Ti₂AlC(0001) on 5 of Ta₃B₂(100), with [11-20] along [010], in 101.2 Å² and 196 atoms; the film is strained by +3.4% and +1.1% in the plane and −1.0% along its normal", "values": {"work_of_separation_J_per_m2": 4.36, "shortest_distance_across_A": 2.15, "contact_potential_eV": 0.14}, "standard_errors": {}, "definitions": {"work_of_separation_J_per_m2": "The energy to part the interface into two relaxed slabs, with the film still strained.", "shortest_distance_across_A": "The shortest distance between an atom of the substrate and one of the film.", "contact_potential_eV": "The film's work function less the substrate's, on the bare faces that join."}, "search": ["the learned potential PET-MAD, with D3's dispersion, relaxed 48 placings of 6 pairs of endings, and has a work of separation of 4.95 J/m² for this one", "Ta₃B₂ ends, before relaxing and in one cell of its face, in B, Ta at 0.4 Å, Ta at 1.3 Å, B at 1.7 Å", "Ti₂AlC ends, before relaxing and in one cell of its face, in Ti, C at 1.1 Å, Ti at 2.3 Å"], "other_endings": ["in the same DFT with Ta₃B₂ ending in Ta, B at 0.7 Å, Ta at 1.1 Å, Ta at 2.0 Å and Ti₂AlC ending in Al, Ti at 2.3 Å, which ranks 0.13 J/m² behind: contact potential +0.73 eV and work of separation 4.20 J/m², with a bare work function of 3.60 eV for Ta₃B₂, a bare work function of 4.33 eV for Ti₂AlC and Al–B nearest across (its joined cell's furthest atom, of Al, moved 2.81 Å; less sure, for a rearranged joined cell)", "in the same DFT with Ta₃B₂ ending in Ta, B at 0.4 Å, Ta at 1.1 Å, B at 1.8 Å, which ranks 0.17 J/m² behind: contact potential +0.51 eV and work of separation 3.91 J/m², with a bare work function of 4.25 eV for Ta₃B₂ and Ti–B nearest across (its joined cell's furthest atom, of Ta, moved 0.30 Å)"], "bonding": "shortest distance across 2.15 Å (Ti–B, the film's atom first); contacts within 1.17 times their covalent radii and 0.7 Å of both atoms' shortest: Ti–B 10.9 per nm² at 2.15–2.78 Å, Ti–Ta 10.9 per nm² at 2.61–3.27 Å", "structure": {"cell_A": [[0.0, 6.169, 0.0], [-16.401, 0.0, 0.0], [0.0, 0.0, 38.4]], "symbols": "Ta B Ta Ta B Ta B Ta Ta B Ta B Ta Ta B Ta B Ta Ta B Ta B Ta Ta B Ta B Ta Ta B Ta B Ta Ta B Ta B Ta Ta B Ta B Ta Ta B Ta B Ta Ta B Ta B Ta Ta B Ta B Ta Ta B Ta B Ta Ta B Ta B Ta Ta B Ta B Ta Ta B Ta B Ta Ta B Ta B Ta Ta B Ta B Ta Ta B Ta B Ta Ta B Ta B Ta Ta B Al Ti C Ti Al Ti C Ti Al Ti C Ti Al Ti C Ti Al Ti C Ti Al Ti C Ti Al Ti C Ti Al Ti C Ti Al Ti C Ti Al Ti C Ti Al Ti C Ti Al Ti C Ti Al Ti C Ti Al Ti C Ti Al Ti C Ti Al Ti C Ti Al Ti C Ti Al Ti C Ti Al Ti C Ti Al Ti C Ti Al Ti C Ti Al Ti C Ti Al Ti C Ti Al Ti C Ti", "substrate_atoms": 100, "positions_from_the_learned_potential_A": [[-13.12, 0.15, 6.91], [-13.12, 2.33, 7.76], [-11.48, 4.15, 7.96], [-11.48, 1.04, 8.88], [-13.12, 5.46, 9.23], [-13.12, 3.1, 9.95], [-13.12, 0.66, 10.64], [-11.48, 5.07, 11.04], [-11.48, 1.99, 11.95], [-13.12, 3.75, 12.36], [-13.12, 0.0, 13.03], [-13.12, 2.42, 13.7], [-11.48, 4.18, 14.14], [-11.48, 1.07, 14.99], [-13.13, 5.48, 15.49], [-13.13, 3.08, 16.11], [-13.14, 0.68, 16.68], [-11.46, 5.05, 17.25], [-11.48, 1.78, 17.93], [-13.04, 3.64, 18.4], [-9.84, 0.15, 6.91], [-9.84, 2.33, 7.76], [-8.2, 4.15, 7.96], [-8.2, 1.04, 8.88], [-9.84, 5.46, 9.23], [-9.84, 3.1, 9.95], [-9.84, 0.66, 10.64], [-8.2, 5.07, 11.04], [-8.2, 1.99, 11.95], [-9.84, 3.75, 12.36], [-9.84, 0.0, 13.03], [-9.84, 2.41, 13.69], [-8.2, 4.19, 14.13], [-8.19, 1.08, 15.0], [-9.83, 5.48, 15.47], [-9.83, 3.07, 16.09], [-9.82, 0.67, 16.68], [-8.22, 5.14, 17.36], [-8.12, 1.98, 18.0], [-9.88, 3.54, 18.33], [-6.56, 0.15, 6.91], [-6.56, 2.33, 7.76], [-4.92, 4.15, 7.96], [-4.92, 1.04, 8.88], [-6.56, 5.46, 9.23], [-6.56, 3.1, 9.95], [-6.56, 0.66, 10.64], [-4.92, 5.07, 11.04], [-4.92, 1.99, 11.95], [-6.56, 3.75, 12.36], [-6.56, 0.0, 13.03], [-6.56, 2.42, 13.7], [-4.93, 4.2, 14.13], [-4.93, 1.09, 15.0], [-6.56, 5.5, 15.51], [-6.56, 3.11, 16.13], [-6.56, 0.71, 16.71], [-4.9, 5.14, 17.33], [-4.91, 2.01, 17.98], [-6.61, 3.78, 18.46], [-3.28, 0.15, 6.91], [-3.28, 2.33, 7.76], [-1.64, 4.15, 7.96], [-1.64, 1.04, 8.88], [-3.28, 5.46, 9.23], [-3.28, 3.1, 9.95], [-3.28, 0.66, 10.64], [-1.64, 5.07, 11.04], [-1.64, 1.99, 11.95], [-3.28, 3.75, 12.36], [-3.28, 0.0, 13.03], [-3.28, 2.41, 13.67], [-1.63, 4.2, 14.13], [-1.63, 1.09, 15.0], [-3.28, 5.51, 15.48], [-3.28, 3.08, 16.02], [-3.28, 0.69, 16.7], [-1.67, 5.13, 17.31], [-1.67, 2.0, 17.98], [-3.29, 3.67, 18.13], [-0.0, 0.15, 6.91], [-0.0, 2.33, 7.76], [-14.76, 4.15, 7.96], [-14.76, 1.04, 8.88], [-0.0, 5.46, 9.23], [-0.0, 3.1, 9.95], [-0.0, 0.66, 10.64], [-14.76, 5.07, 11.04], [-14.76, 1.99, 11.95], [0.0, 3.75, 12.36], [0.0, 0.0, 13.03], [-0.0, 2.42, 13.7], [-14.76, 4.19, 14.14], [-14.77, 1.09, 15.01], [-16.4, 5.5, 15.52], [-16.4, 3.12, 16.13], [-0.0, 0.72, 16.72], [-14.74, 5.16, 17.41], [-14.8, 2.01, 18.02], [-16.39, 3.76, 18.45], [-9.74, 2.47, 31.49], [-8.83, 0.93, 29.28], [-7.92, 2.47, 28.13], [-9.74, 2.47, 27.0], [-8.82, 0.92, 24.78], [-9.75, 2.49, 22.57], [-7.96, 2.46, 21.47], [-8.9, 0.92, 20.34], [-12.48, 4.01, 31.49], [-11.56, 2.47, 29.28], [-10.65, 4.01, 28.13], [-12.48, 4.01, 27.0], [-11.56, 2.47, 24.78], [-12.48, 4.03, 22.57], [-10.64, 4.06, 21.44], [-11.62, 2.59, 20.37], [-9.74, 5.56, 31.49], [-8.83, 4.01, 29.28], [-7.92, 5.55, 28.13], [-9.74, 5.55, 27.0], [-8.82, 4.01, 24.78], [-9.74, 5.58, 22.54], [-7.91, 5.56, 21.4], [-8.79, 4.0, 20.27], [-12.48, 0.93, 31.49], [-11.56, 5.55, 29.28], [-10.65, 0.93, 28.13], [-12.48, 0.93, 27.0], [-11.56, 5.55, 24.78], [-12.47, 0.93, 22.57], [-10.7, 0.96, 21.43], [-11.59, 5.57, 20.27], [-15.21, 2.47, 31.49], [-14.3, 0.93, 29.28], [-13.38, 2.47, 28.13], [-15.21, 2.47, 27.0], [-14.29, 0.92, 24.78], [-15.2, 2.46, 22.6], [-13.41, 2.48, 21.49], [-14.27, 0.91, 20.37], [-1.54, 4.01, 31.49], [-0.63, 2.47, 29.28], [-16.12, 4.01, 28.13], [-1.54, 4.01, 27.0], [-0.62, 2.47, 24.78], [-1.55, 4.01, 22.52], [-16.11, 4.03, 21.49], [-0.52, 2.47, 20.38], [-15.21, 5.56, 31.49], [-14.3, 4.01, 29.28], [-13.38, 5.55, 28.13], [-15.21, 5.55, 27.0], [-14.29, 4.01, 24.78], [-15.2, 5.55, 22.57], [-13.37, 5.54, 21.43], [-14.34, 3.99, 20.28], [-1.54, 0.93, 31.49], [-0.63, 5.55, 29.28], [-16.12, 0.93, 28.13], [-1.54, 0.93, 27.0], [-0.62, 5.55, 24.78], [-1.54, 0.9, 22.51], [-16.09, 0.9, 21.45], [-0.53, 5.56, 20.18], [-4.28, 2.47, 31.49], [-3.36, 0.93, 29.28], [-2.45, 2.47, 28.13], [-4.27, 2.47, 27.0], [-3.35, 0.92, 24.78], [-4.27, 2.45, 22.52], [-2.44, 2.44, 21.39], [-3.34, 0.88, 20.18], [-7.01, 4.01, 31.49], [-6.1, 2.47, 29.28], [-5.18, 4.01, 28.13], [-7.01, 4.01, 27.0], [-6.09, 2.47, 24.78], [-7.01, 4.03, 22.54], [-5.2, 4.02, 21.4], [-6.17, 2.47, 20.37], [-4.28, 5.56, 31.49], [-3.36, 4.01, 29.28], [-2.45, 5.55, 28.13], [-4.27, 5.55, 27.0], [-3.35, 4.01, 24.78], [-4.27, 5.55, 22.48], [-2.42, 5.53, 21.33], [-3.37, 3.96, 20.26], [-7.01, 0.93, 31.49], [-6.1, 5.55, 29.28], [-5.18, 0.93, 28.13], [-7.01, 0.93, 27.0], [-6.09, 5.55, 24.78], [-7.0, 0.91, 22.55], [-5.19, 0.9, 21.4], [-6.15, 5.55, 20.16]], "relaxed_positions_A": [[-13.12, 0.15, 6.91], [-13.12, 2.33, 7.76], [-11.48, 4.15, 7.96], [-11.48, 1.04, 8.88], [-13.12, 5.46, 9.23], [-13.12, 3.1, 9.95], [-13.12, 0.66, 10.64], [-11.48, 5.07, 11.04], [-11.48, 1.99, 11.95], [-13.12, 3.75, 12.36], [-13.12, 0.0, 13.03], [-13.13, 2.42, 13.7], [-11.48, 4.19, 14.14], [-11.48, 1.06, 14.98], [-13.13, 5.48, 15.49], [-13.12, 3.08, 16.13], [-13.13, 0.68, 16.68], [-11.47, 5.08, 17.23], [-11.47, 1.72, 17.95], [-13.02, 3.61, 18.44], [-9.84, 0.15, 6.91], [-9.84, 2.33, 7.76], [-8.2, 4.15, 7.96], [-8.2, 1.04, 8.88], [-9.84, 5.46, 9.23], [-9.84, 3.1, 9.95], [-9.84, 0.66, 10.64], [-8.2, 5.07, 11.04], [-8.2, 1.99, 11.95], [-9.84, 3.75, 12.36], [-9.84, 0.0, 13.03], [-9.84, 2.42, 13.7], [-8.2, 4.19, 14.16], [-8.19, 1.08, 15.0], [-9.84, 5.48, 15.48], [-9.85, 3.07, 16.11], [-9.83, 0.67, 16.67], [-8.24, 5.17, 17.36], [-8.12, 1.96, 18.01], [-9.92, 3.52, 18.4], [-6.56, 0.15, 6.91], [-6.56, 2.33, 7.76], [-4.92, 4.15, 7.96], [-4.92, 1.04, 8.88], [-6.56, 5.46, 9.23], [-6.56, 3.1, 9.95], [-6.56, 0.66, 10.64], [-4.92, 5.07, 11.04], [-4.92, 1.99, 11.95], [-6.56, 3.75, 12.36], [-6.56, 0.0, 13.03], [-6.56, 2.42, 13.7], [-4.93, 4.19, 14.14], [-4.93, 1.07, 15.0], [-6.57, 5.5, 15.53], [-6.57, 3.1, 16.14], [-6.55, 0.69, 16.73], [-4.89, 5.13, 17.33], [-4.93, 1.96, 17.99], [-6.64, 3.78, 18.49], [-3.28, 0.15, 6.91], [-3.28, 2.33, 7.76], [-1.64, 4.15, 7.96], [-1.64, 1.04, 8.88], [-3.28, 5.46, 9.23], [-3.28, 3.1, 9.95], [-3.28, 0.66, 10.64], [-1.64, 5.07, 11.04], [-1.64, 1.99, 11.95], [-3.28, 3.75, 12.36], [-3.28, 0.0, 13.03], [-3.28, 2.42, 13.68], [-1.63, 4.2, 14.15], [-1.63, 1.07, 15.0], [-3.28, 5.5, 15.49], [-3.28, 3.07, 16.03], [-3.28, 0.68, 16.71], [-1.67, 5.13, 17.32], [-1.66, 1.96, 17.99], [-3.29, 3.62, 18.16], [-0.0, 0.15, 6.91], [-0.0, 2.33, 7.76], [-14.76, 4.15, 7.96], [-14.76, 1.04, 8.88], [-0.0, 5.46, 9.23], [-0.0, 3.1, 9.95], [-0.0, 0.66, 10.64], [-14.76, 5.07, 11.04], [-14.76, 1.99, 11.95], [0.0, 3.75, 12.36], [0.0, 0.0, 13.03], [0.0, 2.42, 13.71], [-14.76, 4.19, 14.16], [-14.77, 1.08, 15.01], [-16.4, 5.5, 15.54], [-16.4, 3.1, 16.15], [-0.01, 0.7, 16.74], [-14.74, 5.19, 17.39], [-14.8, 1.99, 18.04], [-16.36, 3.77, 18.49], [-9.73, 2.52, 31.55], [-8.82, 0.98, 29.34], [-7.91, 2.52, 28.19], [-9.73, 2.52, 27.06], [-8.81, 0.98, 24.84], [-9.75, 2.54, 22.61], [-7.95, 2.5, 21.51], [-8.88, 0.96, 20.38], [-12.47, 4.06, 31.55], [-11.55, 2.52, 29.34], [-10.64, 4.06, 28.19], [-12.46, 4.06, 27.06], [-11.54, 2.52, 24.84], [-12.48, 4.08, 22.61], [-10.64, 4.1, 21.47], [-11.61, 2.62, 20.4], [-9.73, 5.61, 31.55], [-8.82, 4.06, 29.34], [-7.91, 5.6, 28.19], [-9.73, 5.6, 27.06], [-8.81, 4.06, 24.84], [-9.74, 5.61, 22.58], [-7.91, 5.61, 21.45], [-8.76, 4.04, 20.28], [-12.47, 0.98, 31.55], [-11.55, 5.6, 29.34], [-10.64, 0.98, 28.19], [-12.46, 0.98, 27.06], [-11.54, 5.6, 24.84], [-12.46, 0.97, 22.61], [-10.69, 0.99, 21.46], [-11.61, 5.6, 20.29], [-15.2, 2.52, 31.55], [-14.29, 0.98, 29.34], [-13.37, 2.52, 28.19], [-15.2, 2.52, 27.06], [-14.28, 0.98, 24.84], [-15.21, 2.53, 22.64], [-13.41, 2.53, 21.54], [-14.28, 0.97, 20.42], [-1.53, 4.06, 31.55], [-0.62, 2.52, 29.34], [-16.11, 4.06, 28.19], [-1.53, 4.06, 27.06], [-0.61, 2.52, 24.84], [-1.55, 4.08, 22.56], [-16.12, 4.08, 21.51], [-0.52, 2.52, 20.41], [-15.2, 5.61, 31.55], [-14.29, 4.06, 29.34], [-13.37, 5.6, 28.19], [-15.2, 5.6, 27.06], [-14.28, 4.06, 24.84], [-15.2, 5.59, 22.61], [-13.38, 5.59, 21.46], [-14.34, 4.03, 20.29], [-1.53, 0.98, 31.55], [-0.62, 5.6, 29.34], [-16.11, 0.98, 28.19], [-1.53, 0.98, 27.06], [-0.61, 5.6, 24.84], [-1.55, 0.95, 22.55], [-16.09, 0.96, 21.5], [-0.52, 5.62, 20.19], [-4.27, 2.52, 31.55], [-3.35, 0.98, 29.34], [-2.44, 2.52, 28.19], [-4.26, 2.52, 27.06], [-3.34, 0.98, 24.84], [-4.27, 2.5, 22.55], [-2.44, 2.5, 21.42], [-3.34, 0.94, 20.21], [-7.0, 4.06, 31.55], [-6.09, 2.52, 29.34], [-5.17, 4.06, 28.19], [-7.0, 4.06, 27.06], [-6.08, 2.52, 24.84], [-7.01, 4.08, 22.59], [-5.2, 4.08, 21.44], [-6.16, 2.55, 20.39], [-4.27, 5.61, 31.55], [-3.35, 4.06, 29.34], [-2.44, 5.6, 28.19], [-4.26, 5.6, 27.06], [-3.34, 4.06, 24.84], [-4.28, 5.61, 22.52], [-2.42, 5.59, 21.35], [-3.39, 4.03, 20.27], [-7.0, 0.98, 31.55], [-6.09, 5.6, 29.34], [-5.17, 0.98, 28.19], [-7.0, 0.98, 27.06], [-6.08, 5.6, 24.84], [-7.0, 0.95, 22.59], [-5.19, 0.96, 21.42], [-6.17, 5.62, 20.17]], "largest_force_eV_per_A": 0.065}, "run_times": ["structure search with the learned potential PET-MAD and D3 (196 atoms): 322 s on 16 vCPUs (AMD EPYC).", "r²SCAN+rVV10 relaxation of a slab in our DFT code, 8 runs (96 to 196 atoms): 62 to 3,316 s each on 16 vCPUs (Intel Xeon).", "r²SCAN+rVV10 single point of a slab in our DFT code, 8 runs (96 to 196 atoms): 43 to 450 s each on 16 vCPUs (AMD EPYC, Intel Xeon)."]}